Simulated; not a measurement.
{"formula": "NiPt", "space_group": "Pmmm", "property": "altermagnetism and spin splitting", "method": {"name": "r²SCAN", "program": "dft", "known_error": "Its classing of a given order agreed with a second analysis for all 137 antiferromagnets in our tests, so it is as sure as the calculated order and structure."}, "notes": ["These values belong to the calculated collinear order, which may well not be the real one, and another order would have others.", "The values leave out spin–orbit coupling.", "The remaining notes are on the crystal's structure and ground state.", "r²SCAN can give a metal moments that are too large, or that the real one lacks, and can choose the wrong order."], "caution": "The crystal's structure or ground state is in some doubt; see the notes after the results.", "values": {"is_altermagnet": false, "largest_spin_moment_within_a_sphere_μB": 0.93}, "measured": ["Measured on Ni0.5Pt0.5 (alloy, Fm-3m): ordered moment 0.28 μB (for Ni, magnetic diffuse neutron scattering)."], "structure": {"cell": {"a": 2.68, "b": 3.547, "c": 16.626}, "sites": [["Ni", "2q", 0, 0, 0.0801], ["Ni", "2q", 0, 0, 0.2251], ["Ni", "2t", 0.5, 0.5, 0.1533], ["Pt", "1f", 0.5, 0.5, 0], ["Pt", "1h", 0.5, 0.5, 0.5], ["Pt", "2q", 0, 0, 0.4026], ["Pt", "2t", 0.5, 0.5, 0.3049]], "relaxed_in": "r²SCAN", "starting_structure": "a calculated one from the Alexandria database"}, "ground_state": {"method": "r²SCAN", "program": "dft", "energy_above_hull_meV_per_atom": 101, "magnetic_order": "antiferromagnetic", "kind_of_order_is_decided_in_this_method": false}, "notes_on_the_results": {"notes": ["In the calculated order, spins are parallel out to 9.12 Å, and opposed in all of the Ni2–Ni2 pairs at 9.14 Å and in none of the Ni2–Ni3 pairs at 9.17 Å. An element's sites are numbered as they come in the structure. The real crystal's pattern can be another.", "It isn't an altermagnet, since a translation takes one spin's atoms to the other's, which makes the two spins' bands the same at every k-point. None of the orders that were searched is one.", "The remaining notes are on the crystal's structure and ground state.", "The crystal lies 101 meV per atom above another structure of this formula, one from the Materials Project in space group P4/mmm.", "The magnetic order is undecided, since the lowest states are too close to rank with confidence."]}}